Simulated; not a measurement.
{"formula": "Pb6CdTeO10", "space_group": "C222_1", "property": "surface energy and band edges", "of": {"face": "(0 0 1)", "terminations": ["half a plane of O, with O at 0.10 Å and PbTe at 1.16 Å beneath it as cut", "Pb, with half a plane of O at 1.01 Å and O at 1.28 Å beneath it as cut"]}, "method": {"name": "r²SCAN on a slab, with HSE06 for the band edges that are marked so", "program": "dft", "known_error": "In our tests on ten faces, ionisation energies were on average 0.4 eV off in HSE06 and 0.8 in r²SCAN, and up to 1.1 and 1.7 too low (MgO), and seven faces' affinities 0.3 and 0.4 eV off on average, and up to 0.9 and 1.2; the surface energy is untested."}, "notes": ["The band edges are the crystal's own, and leave out the face's states in the gap, which either side may hold.", "The cut isn't flat, but goes round some atoms.", "The slab's two sides differ, so its energy and stress are their means, and any pair of numbers is in the order of the terminations.", "The slab is bare and stoichiometric. A learned potential (PET-OMat) chose its cut and starting positions, from which r²SCAN relaxed it, with its middle held. A reconstruction may have been missed.", "The remaining notes are on the crystal's structure and ground state.", "The gap in r²SCAN is typically 20 to 30% too narrow, by our tests.", "With spin–orbit coupling a gap in r²SCAN is usually too narrow, so it needn't be nearer the real one than the gap without."], "caution": "Some of these results are doubtful; see the notes after them.", "structure": {"cell": {"a": 9.233, "b": 11.643, "c": 11.396}, "sites": [["Pb", "4a", 0.1979, 0, 0], ["Pb", "4b", 0, 0.4932, 0.25], ["Pb", "8c", 0.002, 0.2794, 0.9839], ["Pb", "8c", 0.2112, 0.214, 0.2617], ["Cd", "4b", 0, 0.9234, 0.25], ["Te", "4a", 0.8247, 0, 0], ["O", "8c", 0.0186, 0.0603, 0.3985], ["O", "8c", 0.125, 0.3779, 0.6538], ["O", "8c", 0.1459, 0.1728, 0.8712], ["O", "8c", 0.1692, 0.1396, 0.5925], ["O", "8c", 0.184, 0.431, 0.8952]], "relaxed_in": "r²SCAN", "starting_structure": "a calculated one from the Materials Project", "slab": {"atoms": 72, "thickness_A": 22.8, "surface_cell": {"a": 7.43, "b": 7.43, "gamma": 103.2}}}, "values": {"mean_surface_energy_J_per_m2": 0.57, "ionisation_energy_eV": [6.45, 5.47], "electron_affinity_eV": [3.87, 2.89], "ionisation_energy_hse06_eV": [6.81, 5.81], "electron_affinity_hse06_eV": [3.75, 2.75], "filled_surface_states_above_valence_top_eV": 0.16, "mean_tensile_surface_stress_averaged_over_directions_N_per_m": 0.0, "outer_atoms_move_out_from_slab_middle_A": [{"O": -0.21}, {"Pb": 0.06}]}, "ground_state": {"method": "r²SCAN", "program": "dft", "energy_above_hull_meV_per_atom": 1, "magnetic_order": "none"}, "notes_on_the_results": {"notes": ["Relaxing moves O atoms by up to 1.8 Å, so the values are of a face that has rearranged, and may no longer end as it was cut.", "The cut breaks 3.7 Cd–O (2.33 to 2.49 Å), 3.7 Pb–O (2.43 to 2.54 Å) and 1.9 Te–O (1.94 Å) bonds per nm², besides 7.4 Pb–O (2.79 to 2.97 Å) contacts, for the two new faces together.", "The values leave out spin–orbit coupling, which takes the crystal's gap from 2.58 to 2.44 eV, and can move both band edges.", "The remaining notes are on the crystal's structure and ground state.", "The ground state's band edges weren't searched for again with spin–orbit coupling, so its gap with that may be too wide."]}, "run_times": {"this_property": ["The learned potential PET-OMat, first guess at the structure, which DFT may not use (36 atoms): 15 s on 4 vCPUs (AMD EPYC).", "The learned potential PET-OMat, screening and relaxations of candidate slabs, 4 runs (at most 128 atoms): from 1.8 min (1 face) to 9.8 min (12 faces) on 16 vCPUs (AMD EPYC), summing to 19 min.", "r²SCAN relaxation in a fixed cell, 10 runs (cell with vacuum): from 56 s (108 atoms, 2 k-points, 7 steps) to 5.3 min (108 atoms, 6 k-points, 8 steps) on 16 vCPUs (Intel Xeon), summing to 23 min.", "r²SCAN single point, 17 runs: from 25 s (36 atoms, 9 k-points, cell with vacuum) to 9.2 min (108 atoms, 32 k-points, cell with vacuum) on 16 vCPUs (Intel Xeon), summing to 44 min.", "r²SCAN single point, 5 runs (36 atoms): from 42 s (4 k-points, cell with vacuum) to 1.7 min (24 k-points) on 4 vCPUs (Intel Xeon), summing to 5.6 min.", "r²SCAN single point with band energies, 5 runs (cell with vacuum): from 3.2 min (72 atoms, 9 k-points, bands at 20 k-points) to 13 min (180 atoms, 6 k-points, bands at 12 k-points) on 16 vCPUs (Intel Xeon), summing to 38 min.", "r²SCAN single point with band energies, 2 runs (36 atoms, bands at 1 k-point): 42 s (16 k-points) and 50 s (18 k-points) on 4 vCPUs (Intel Xeon).", "HSE06 single point with band energies (36 atoms, 18 k-points, bands at 5 k-points): 1.7 min on 32 vCPUs (Intel Xeon).", "HSE06 single point, 4 runs (cell with vacuum): from 54 s (36 atoms, 4 k-points) to 5.5 min (108 atoms, 2 k-points) on 16 vCPUs (Intel Xeon), summing to 16 min.", "Together these used 39 vCPU-hours.", "These runs were for 6 cuts of its faces together."]}}